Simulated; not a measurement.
{"formula": "TiRhSi", "space_group": "Pnma", "property": "vacancy", "of": {"defect": "Si vacancy", "charge": 0}, "method": {"name": "r²SCAN supercell, relaxed in a fixed cell", "program": "dft", "known_error": "In 25 pure metals the vacancy's energy was 0.3 eV from the measured one on average and up to 1.1 eV off; no alloy or metallic compound was checked, and of magnetic compounds only two oxides, whose O vacancies were 0.3 and 0.9 eV too high."}, "notes": ["It is in a supercell of 48 atoms that repeats every 9.6 Å.", "In the compound the chemical potential of Si is at most its element's, and wherever it is lower, the vacancy costs less by as much."], "caution": "The crystal's structure or ground state is in some doubt; see the notes after the results.", "values": {"formation_energy_with_its_atom_put_in_its_element_eV": 3.4, "the_same_with_no_atom_moved_eV": 3.84, "element_as": "Si (space group Fd-3m)", "change_of_net_moment_muB": 0.0}, "structure": {"cell": {"a": 6.258, "b": 3.804, "c": 7.222}, "sites": [["Ti", "4c", 0.0238, 0.25, 0.1838], ["Rh", "4c", 0.1515, 0.25, 0.5648], ["Si", "4c", 0.269, 0.25, 0.8797]], "relaxed_in": "r²SCAN", "starting_structure": "a calculated one from the Materials Project"}, "ground_state": {"method": "r²SCAN", "program": "dft", "energy_above_hull_meV_per_atom": 0, "magnetic_order": "none"}, "notes_on_the_results": {"notes": ["Relaxing moves the nearest atoms: 4 Rh by between 0.17 Å inwards and 0.01 Å outwards; 5 Ti by between 0.24 Å inwards and 0.06 Å outwards. The only distance that shortens by 0.4 Å or more, to under 3.6 Å, is Ti–Ti, from 3.80 to 3.34 Å.", "A learned potential (PET-OMat) gave DFT its first guess, and found no other low minimum by pushing the atoms around this vacancy.", "The remaining notes are on the crystal's structure and ground state.", "Learned potentials relaxed some other structures of this formula and put them higher, and DFT didn't calculate them, so one may still be lower."]}, "run_times": {"this_property": ["The learned potential PET-OMat, relaxations of a supercell with a vacancy (47 atoms, 1 defect position): 29 s on 16 vCPUs (AMD EPYC).", "r²SCAN relaxation in a fixed cell, 2 runs (3×3×3 k-mesh, 5 steps): 88 s (48 atoms) and 1.7 min (47 atoms) on 4 vCPUs (Intel Xeon 6975P-C).", "r²SCAN single point, 5 runs: from 10 s (12 atoms, 108 k-points) to 4.9 min (47 atoms, 3×3×3 k-mesh, spin-polarised) on 4 vCPUs, summing to 9.8 min.", "r²SCAN single point (47 atoms, 6×6×6 k-mesh): 6 s on one H100 GPU.", "Together these used 59 vCPU-minutes and 6 s of an H100.", "Its runs, timed or not, include those on the perfect crystal, but not any shared ones behind its element's energy."]}}